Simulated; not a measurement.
{"formula": "V2PtSi2", "space_group": "P4/mbm", "property": "Bader charges", "method": {"name": "r²SCAN, with Bader's analysis of the density", "program": "our DFT code", "known_error": "In our tests on over 100 crystals, our DFT code's and VASP's mean charges of an element differed by 0.01 e in the median, and by about 0.3 e at most, in perchlorates, where our DFT code's match a calculation with all the electrons."}, "notes": ["A Bader charge is not an oxidation state: in a salt it's usually smaller, and in an alloy it also counts how the atoms share the space.", "Our own script averages the atoms' charges, and gives any maximum of the density on a bond between two like atoms of a non-metal or metalloid to those atoms.", "Electrons between the atoms, as in an electride, count as an atom's unless the density has a maximum there.", "The values leave out spin–orbit coupling.", "The remaining notes are on the crystal's structure and ground state.", "r²SCAN can give a metal moments that are too large, or that the real one lacks, and can choose the wrong order.", "r²SCAN's large moments on V made several metals' volumes over 5% too large in our tests."], "values": {"mean_charges_e": {"V": 1.08, "Pt": -1.95, "Si": -0.1}, "mean_basin_volumes_Å3": {"V": 10.6, "Pt": 22.5, "Si": 13.4}}, "structure": {"cell": {"a": 6.109, "c": 3.777}, "sites": [["V", "4g", 0.1646, 0.6646, 0], ["Pt", "2b", 0, 0, 0.5], ["Si", "4h", 0.367, 0.867, 0.5]], "relaxed_in": "r²SCAN", "starting_structure": "a calculated one from the Alexandria database"}, "ground_state": {"method": "r²SCAN", "program": "our DFT code", "energy_above_hull_meV_per_atom": 58, "magnetic_order": "antiferromagnetic"}, "run_times": {"this_property": ["Our DFT code, r²SCAN single point with Bader charges (20 atoms, 320 k-points, spin-polarised): 55 s on 16 vCPUs (Intel Xeon)."]}}